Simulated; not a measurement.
{"series": "Core levels after adsorption of compounds of Hf on bare Mo(110)", "what_changes": "the ligands", "about": "These values are gathered from the members' own records, and the series may have further members that aren't given here. A pair of members is compared in the methods that have both. The methods disagree on it if two put it in opposite orders, each by more than any stated margin, and it's otherwise too close to tell if one is within that margin. Signs are counted likewise. A percentage is null where the mean size is within the margin. Agreement between methods doesn't show that they're right.", "quantities": [{"quantity": "Hf 4f7/2 binding energy from the Fermi level, in eV", "methods_and_checks": ["Plane-wave PAW DFT in VASP 6.6.1, as the difference of total energies with and without a core hole, corrected on a surface for the hole's periodic images. Each functional takes the same structure, which r²SCAN+rVV10 in our DFT code relaxed, mostly from a learned potential's proposal. Each element's binding energies are tied to one measured line, so the functionals' agreement on their size shows little, and it's their changes between members that test them. The runs have a frozen core, and on our test molecules r²SCAN's 2p shifts of Al, Si, P and S were on average 6 to 7% larger than all-electron PySCF's, by up to 0.6 eV, and some metals' were off by as large a share or more. A small shift whose initial- and final-state parts nearly cancel can be off by a larger one. A member with unlike atoms of an element gives the sort that its note names. Unless the quantity names an element, that atom can be of another element from one member to the next, as the one that binds comes first. Outside metals each face has its own zero, its vacuum level, so a change of binding energy between faces includes that of their potentials, and spectra wouldn't show it as it stands. Members can differ in their site and coverage, and their own records have the known errors."], "members": [{"member": "HfF4", "note": "4f7/2 of Hf in HfF4, bonded to 4 F, and to Mo of the surface; its sort is unchecked against measurements", "r²SCAN": 15.79, "RPBE": 15.68, "PBEsol": 15.6}, {"member": "HfCl4", "note": "4f7/2 of Hf in HfCl4, bonded to 4 Cl, and to 4 Mo of the surface; its sort is unchecked against measurements", "r²SCAN": 15.2, "RPBE": 15.13, "PBEsol": 15.07}, {"member": "HfBr4", "note": "4f7/2 of Hf in HfBr4, bonded to 4 Br, and to 4 Mo of the surface; its own record has a doubt; its sort is unchecked against measurements", "r²SCAN": 15.21, "RPBE": 15.13, "PBEsol": 15.1}, {"member": "HfI4", "note": "4f7/2 of Hf in HfI4, bonded to 4 I, and to 4 Mo of the surface; its own record has a doubt; its sort is unchecked against measurements", "r²SCAN": 15.1, "RPBE": 15.04, "PBEsol": 15.01}, {"member": "Hf(OMe)4", "note": "4f7/2 of Hf in Hf(OMe)4, bonded to 4 O, and to Mo of the surface; its sort is unchecked against measurements", "r²SCAN": 15.16, "RPBE": 15.07, "PBEsol": 14.96}, {"member": "HfCp2Cl2", "note": "4f7/2 of Hf in HfCp2Cl2, bonded to 10 C and 2 Cl, and to 2 Mo of the surface; its sort is unchecked against measurements", "r²SCAN": 16.36, "RPBE": 16.18, "PBEsol": 16.09}, {"member": "HfCp2Me2", "note": "4f7/2 of Hf in HfCp2Me2, bonded to 2 H and 8 C, and to 3 Mo of the surface; its own record has a doubt; its sort is unchecked against measurements", "r²SCAN": 15.24, "RPBE": 15.17, "PBEsol": 15.11}, {"member": "Hf(OEt)4", "note": "4f7/2 of Hf in Hf(OEt)4, bonded to 4 O, and to Mo of the surface; its sort is unchecked against measurements", "r²SCAN": 15.18, "RPBE": 15.1, "PBEsol": 15.0}, {"member": "Hf(MeCp)2Me(OMe)", "note": "4f7/2 of Hf in Hf(MeCp)2Me(OMe), bonded to O, H and 11 C, and to Mo of the surface; its own record has a doubt; its sort is unchecked against measurements", "r²SCAN": 16.36, "RPBE": 16.2, "PBEsol": 16.1}, {"member": "Hf(NMe2)4", "note": "4f7/2 of Hf in Hf(NMe2)4, bonded to 4 N, and to Mo of the surface; its sort is unchecked against measurements", "r²SCAN": 15.11, "RPBE": 15.01, "PBEsol": 14.9}, {"member": "HfCp(NMe2)3", "note": "4f7/2 of Hf in HfCp(NMe2)3, bonded to 3 N and C, and to 3 Mo of the surface; its own record has a doubt; its sort is unchecked against measurements", "r²SCAN": 15.09, "RPBE": 15.0, "PBEsol": 14.89}, {"member": "Hf(OiPr)4", "note": "4f7/2 of Hf in Hf(OiPr)4, bonded to 4 O, and to Mo of the surface; its sort is unchecked against measurements", "r²SCAN": 15.31, "RPBE": 15.21, "PBEsol": 15.12}, {"member": "Hf(NEtMe)4", "note": "4f7/2 of Hf in Hf(NEtMe)4, bonded to 4 N; its sort is unchecked against measurements", "r²SCAN": 15.33, "RPBE": 15.23, "PBEsol": 15.12}, {"member": "Hf(OtBu)4", "note": "4f7/2 of Hf in Hf(OtBu)4, bonded to 4 O, and to Mo of the surface; its sort is unchecked against measurements", "r²SCAN": 15.14, "RPBE": 15.06, "PBEsol": 14.97}, {"member": "Hf(NEt2)4", "note": "4f7/2 of Hf in Hf(NEt2)4, bonded to 4 N; its sort is unchecked against measurements", "r²SCAN": 15.5, "RPBE": 15.39, "PBEsol": 15.28}], "agreement": {"margin": 0.1, "all methods": {"on_each_member's_sign": {"agree": 15, "disagree": 0}, "on_each_pair's_order": {"agree": 65, "disagree": 0, "too_close_to_tell": 40}}, "RPBE against r²SCAN": {"on_each_member's_sign": {"agree": 15, "disagree": 0}, "on_each_pair's_order": {"agree": 66, "disagree": 0, "too_close_to_tell": 39}, "mean_difference": -0.0987, "mean_absolute_difference_as_percent_of_the_mean_size": 0.6, "mean_absolute_difference_in_changes_between_members_as_percent_of_their_mean_size": 8.2}, "PBEsol against r²SCAN": {"on_each_member's_sign": {"agree": 15, "disagree": 0}, "on_each_pair's_order": {"agree": 65, "disagree": 0, "too_close_to_tell": 40}, "mean_difference": -0.184, "mean_absolute_difference_as_percent_of_the_mean_size": 1.2, "mean_absolute_difference_in_changes_between_members_as_percent_of_their_mean_size": 14.0}}}, {"quantity": "shift of the named atom's line from the free molecule's, in eV", "methods_and_checks": ["Plane-wave PAW DFT in VASP 6.6.1, as the difference of total energies with and without a core hole, corrected on a surface for the hole's periodic images. Each functional takes the same structure, which r²SCAN+rVV10 in our DFT code relaxed, mostly from a learned potential's proposal. Each element's binding energies are tied to one measured line, so the functionals' agreement on their size shows little, and it's their changes between members that test them. The runs have a frozen core, and on our test molecules r²SCAN's 2p shifts of Al, Si, P and S were on average 6 to 7% larger than all-electron PySCF's, by up to 0.6 eV, and some metals' were off by as large a share or more. A small shift whose initial- and final-state parts nearly cancel can be off by a larger one. A member with unlike atoms of an element gives the sort that its note names. Unless the quantity names an element, that atom can be of another element from one member to the next, as the one that binds comes first. Outside metals each face has its own zero, its vacuum level, so a change of binding energy between faces includes that of their potentials, and spectra wouldn't show it as it stands. Members can differ in their site and coverage, and their own records have the known errors."], "members": [{"member": "HfF4", "note": "4f7/2 of Hf in HfF4, bonded to 4 F, and to Mo of the surface; counted from free HfF4's Hf bonded to 4 F; its sort is unchecked against measurements", "r²SCAN": -4.78, "RPBE": -4.68, "PBEsol": -4.51}, {"member": "HfCl4", "note": "4f7/2 of Hf in HfCl4, bonded to 4 Cl, and to 4 Mo of the surface; counted from free HfCl4's Hf bonded to 4 Cl; its sort is unchecked against measurements", "r²SCAN": -4.44, "RPBE": -4.34, "PBEsol": -4.07}, {"member": "HfBr4", "note": "4f7/2 of Hf in HfBr4, bonded to 4 Br, and to 4 Mo of the surface; counted from free HfBr4's Hf bonded to 4 Br; its own record has a doubt; its sort is unchecked against measurements", "r²SCAN": -4.04, "RPBE": -3.9, "PBEsol": -3.65}, {"member": "HfI4", "note": "4f7/2 of Hf in HfI4, bonded to 4 I, and to 4 Mo of the surface; counted from free HfI4's Hf bonded to 4 I; its own record has a doubt; its sort is unchecked against measurements", "r²SCAN": -3.56, "RPBE": -3.43, "PBEsol": -3.21}, {"member": "Hf(OMe)4", "note": "4f7/2 of Hf in Hf(OMe)4, bonded to 4 O, and to Mo of the surface; counted from free Hf(OMe)4's Hf bonded to 4 O; its sort is unchecked against measurements", "r²SCAN": -1.73, "RPBE": -1.73, "PBEsol": -1.5}, {"member": "HfCp2Cl2", "note": "4f7/2 of Hf in HfCp2Cl2, bonded to 10 C and 2 Cl, and to 2 Mo of the surface; counted from free HfCp2Cl2's Hf bonded to 2 Cl and 10 C; its sort is unchecked against measurements", "r²SCAN": -1.21, "RPBE": -1.32, "PBEsol": -1.12}, {"member": "HfCp2Me2", "note": "4f7/2 of Hf in HfCp2Me2, bonded to 2 H and 8 C, and to 3 Mo of the surface; counted from free HfCp2Me2's Hf bonded to 12 C; its own record has a doubt; its sort is unchecked against measurements", "r²SCAN": -1.09, "RPBE": -1.16, "PBEsol": -0.95}, {"member": "Hf(OEt)4", "note": "4f7/2 of Hf in Hf(OEt)4, bonded to 4 O, and to Mo of the surface; counted from free Hf(OEt)4's Hf bonded to 4 O; its sort is unchecked against measurements", "r²SCAN": -1.54, "RPBE": -1.52, "PBEsol": -1.29}, {"member": "Hf(MeCp)2Me(OMe)", "note": "4f7/2 of Hf in Hf(MeCp)2Me(OMe), bonded to O, H and 11 C, and to Mo of the surface; counted from free Hf(MeCp)2Me(OMe)'s Hf bonded to O and 11 C; its own record has a doubt; its sort is unchecked against measurements", "r²SCAN": 0.16, "RPBE": 0.02, "PBEsol": 0.23}, {"member": "Hf(NMe2)4", "note": "4f7/2 of Hf in Hf(NMe2)4, bonded to 4 N, and to Mo of the surface; counted from free Hf(NMe2)4's Hf bonded to 4 N; its sort is unchecked against measurements", "r²SCAN": -0.45, "RPBE": -0.55, "PBEsol": -0.28}, {"member": "HfCp(NMe2)3", "note": "4f7/2 of Hf in HfCp(NMe2)3, bonded to 3 N and C, and to 3 Mo of the surface; counted from free HfCp(NMe2)3's Hf bonded to 3 N and 5 C; its own record has a doubt; its sort is unchecked against measurements", "r²SCAN": -0.72, "RPBE": -0.79, "PBEsol": -0.54}, {"member": "Hf(OiPr)4", "note": "4f7/2 of Hf in Hf(OiPr)4, bonded to 4 O, and to Mo of the surface; counted from free Hf(OiPr)4's Hf bonded to 4 O; its sort is unchecked against measurements", "r²SCAN": -1.27, "RPBE": -1.26, "PBEsol": -1.04}, {"member": "Hf(NEtMe)4", "note": "4f7/2 of Hf in Hf(NEtMe)4, bonded to 4 N; counted from free Hf(NEtMe)4's Hf bonded to 4 N; its sort is unchecked against measurements", "r²SCAN": -0.17, "RPBE": -0.26, "PBEsol": 0.0}, {"member": "Hf(OtBu)4", "note": "4f7/2 of Hf in Hf(OtBu)4, bonded to 4 O, and to Mo of the surface; counted from free Hf(OtBu)4's Hf bonded to 4 O; its sort is unchecked against measurements", "r²SCAN": -1.3, "RPBE": -1.28, "PBEsol": -1.06}, {"member": "Hf(NEt2)4", "note": "4f7/2 of Hf in Hf(NEt2)4, bonded to 4 N; counted from free Hf(NEt2)4's Hf bonded to 4 N; its sort is unchecked against measurements", "r²SCAN": 0.09, "RPBE": 0.0, "PBEsol": 0.25}], "agreement": {"margin": 0.1, "all methods": {"on_each_member's_sign": {"agree": 12, "disagree": 0, "too_close_to_tell": 3}, "on_each_pair's_order": {"agree": 100, "disagree": 0, "too_close_to_tell": 5}}, "RPBE against r²SCAN": {"on_each_member's_sign": {"agree": 13, "disagree": 0, "too_close_to_tell": 2}, "on_each_pair's_order": {"agree": 100, "disagree": 0, "too_close_to_tell": 5}, "mean_difference": -0.01, "mean_absolute_difference_as_percent_of_the_mean_size": 4.5, "mean_absolute_difference_in_changes_between_members_as_percent_of_their_mean_size": 5.9}, "PBEsol against r²SCAN": {"on_each_member's_sign": {"agree": 13, "disagree": 0, "too_close_to_tell": 2}, "on_each_pair's_order": {"agree": 100, "disagree": 0, "too_close_to_tell": 5}, "mean_difference": 0.221, "mean_absolute_difference_as_percent_of_the_mean_size": 12.5, "mean_absolute_difference_in_changes_between_members_as_percent_of_their_mean_size": 6.0}}}, {"quantity": "shift from the substrate's own line, of a surface atom that the species has changed, in eV", "methods_and_checks": ["Plane-wave PAW DFT in VASP 6.6.1, as the difference of total energies with and without a core hole, corrected on a surface for the hole's periodic images. Each functional takes the same structure, which r²SCAN+rVV10 in our DFT code relaxed, mostly from a learned potential's proposal. Each element's binding energies are tied to one measured line, so the functionals' agreement on their size shows little, and it's their changes between members that test them. The runs have a frozen core, and on our test molecules r²SCAN's 2p shifts of Al, Si, P and S were on average 6 to 7% larger than all-electron PySCF's, by up to 0.6 eV, and some metals' were off by as large a share or more. A small shift whose initial- and final-state parts nearly cancel can be off by a larger one. A member with unlike atoms of an element gives the sort that its note names. Unless the quantity names an element, that atom can be of another element from one member to the next, as the one that binds comes first. Outside metals each face has its own zero, its vacuum level, so a change of binding energy between faces includes that of their potentials, and spectra wouldn't show it as it stands. Members can differ in their site and coverage, and their own records have the known errors."], "members": [{"member": "HfF4", "note": "3d5/2 of surface Mo bonded to 10 Mo, and to F of the species; its sort is unchecked against measurements", "r²SCAN": 0.09, "RPBE": 0.05, "PBEsol": 0.06}, {"member": "HfCl4", "note": "3d5/2 of surface Mo bonded to 10 Mo, and to Cl and Hf of the species; its sort is unchecked against measurements", "r²SCAN": -0.13, "RPBE": -0.14, "PBEsol": -0.13}, {"member": "HfBr4", "note": "3d5/2 of surface Mo bonded to 10 Mo, and to Br and Hf of the species; its own record has a doubt; its sort is unchecked against measurements", "r²SCAN": -0.26, "RPBE": -0.26, "PBEsol": -0.25}, {"member": "HfI4", "note": "3d5/2 of surface Mo bonded to 10 Mo, and to Hf and I of the species; its own record has a doubt; its sort is unchecked against measurements", "r²SCAN": -0.25, "RPBE": -0.25, "PBEsol": -0.25}, {"member": "Hf(OMe)4", "note": "3d5/2 of surface Mo bonded to 10 Mo, and to O of the species; its sort is unchecked against measurements", "r²SCAN": 0.09, "RPBE": 0.05, "PBEsol": 0.06}, {"member": "HfCp2Cl2", "note": "3d5/2 of surface Mo bonded to 10 Mo, and to Cl and Hf of the species; its sort is unchecked against measurements", "r²SCAN": -0.13, "RPBE": -0.13, "PBEsol": -0.13}, {"member": "HfCp2Me2", "note": "3d5/2 of surface Mo bonded to 10 Mo, and to 2 C of the species; its own record has a doubt; its sort is unchecked against measurements", "r²SCAN": -0.02, "RPBE": -0.05, "PBEsol": -0.04}, {"member": "Hf(OEt)4", "note": "3d5/2 of surface Mo bonded to 10 Mo, and to O of the species; its sort is unchecked against measurements", "r²SCAN": 0.07, "RPBE": 0.03, "PBEsol": 0.04}, {"member": "Hf(MeCp)2Me(OMe)", "note": "3d5/2 of surface Mo bonded to 10 Mo, and to O of the species; its own record has a doubt; its sort is unchecked against measurements", "r²SCAN": 0.13, "RPBE": 0.09, "PBEsol": 0.1}, {"member": "Hf(NMe2)4", "note": "3d5/2 of surface Mo bonded to 10 Mo, and to N and Hf of the species; its sort is unchecked against measurements", "r²SCAN": -0.18, "RPBE": -0.2, "PBEsol": -0.19}, {"member": "HfCp(NMe2)3", "note": "3d5/2 of surface Mo bonded to 10 Mo, and to 2 C and Hf of the species; its own record has a doubt; its sort is unchecked against measurements", "r²SCAN": 0.16, "RPBE": 0.11, "PBEsol": 0.11}, {"member": "Hf(OiPr)4", "note": "3d5/2 of surface Mo bonded to 10 Mo, and to O of the species; its sort is unchecked against measurements", "r²SCAN": 0.01, "RPBE": -0.02, "PBEsol": -0.01}, {"member": "Hf(NEtMe)4", "note": "3d5/2 of surface Mo bonded to 10 Mo, and to N of the species; its sort is unchecked against measurements", "r²SCAN": -0.12, "RPBE": -0.14, "PBEsol": -0.13}, {"member": "Hf(OtBu)4", "note": "3d5/2 of surface Mo bonded to 10 Mo, and to O of the species; its sort is unchecked against measurements", "r²SCAN": 0.06, "RPBE": 0.02, "PBEsol": 0.03}, {"member": "Hf(NEt2)4", "note": "3d5/2 of surface Mo bonded to 10 Mo, and to N of the species; its sort is unchecked against measurements", "r²SCAN": -0.11, "RPBE": -0.13, "PBEsol": -0.12}], "agreement": {"margin": 0.1, "all methods": {"on_each_member's_sign": {"agree": 8, "disagree": 0, "too_close_to_tell": 7}, "on_each_pair's_order": {"agree": 64, "disagree": 0, "too_close_to_tell": 41}}, "RPBE against r²SCAN": {"on_each_member's_sign": {"agree": 8, "disagree": 0, "too_close_to_tell": 7}, "on_each_pair's_order": {"agree": 64, "disagree": 0, "too_close_to_tell": 41}, "mean_difference": -0.0253, "mean_absolute_difference_as_percent_of_the_mean_size": 21.0, "mean_absolute_difference_in_changes_between_members_as_percent_of_their_mean_size": 12.0}, "PBEsol against r²SCAN": {"on_each_member's_sign": {"agree": 8, "disagree": 0, "too_close_to_tell": 7}, "on_each_pair's_order": {"agree": 64, "disagree": 0, "too_close_to_tell": 41}, "mean_difference": -0.0173, "mean_absolute_difference_as_percent_of_the_mean_size": 15.5, "mean_absolute_difference_in_changes_between_members_as_percent_of_their_mean_size": 11.5}}}, {"quantity": "Cl 2p3/2 binding energy from the Fermi level, in eV", "methods_and_checks": ["Plane-wave PAW DFT in VASP 6.6.1, as the difference of total energies with and without a core hole, corrected on a surface for the hole's periodic images. Each functional takes the same structure, which r²SCAN+rVV10 in our DFT code relaxed, mostly from a learned potential's proposal. Each element's binding energies are tied to one measured line, so the functionals' agreement on their size shows little, and it's their changes between members that test them. The runs have a frozen core, and on our test molecules r²SCAN's 2p shifts of Al, Si, P and S were on average 6 to 7% larger than all-electron PySCF's, by up to 0.6 eV, and some metals' were off by as large a share or more. A small shift whose initial- and final-state parts nearly cancel can be off by a larger one. A member with unlike atoms of an element gives the sort that its note names. Unless the quantity names an element, that atom can be of another element from one member to the next, as the one that binds comes first. Outside metals each face has its own zero, its vacuum level, so a change of binding energy between faces includes that of their potentials, and spectra wouldn't show it as it stands. Members can differ in their site and coverage, and their own records have the known errors."], "members": [{"member": "HfCl4", "note": "2p3/2 of Cl in HfCl4, bonded to Hf, and to 2 Mo of the surface; its sort is unchecked against measurements", "r²SCAN": 199.56, "RPBE": 199.54, "PBEsol": 199.57}, {"member": "HfCp2Cl2", "note": "2p3/2 of Cl in HfCp2Cl2, bonded to Hf, and to 3 Mo of the surface; its sort is unchecked against measurements", "r²SCAN": 199.89, "RPBE": 199.87, "PBEsol": 199.9}], "agreement": {"margin": 0.1, "all methods": {"on_each_member's_sign": {"agree": 2, "disagree": 0}, "on_each_pair's_order": {"agree": 1, "disagree": 0}}, "RPBE against r²SCAN": {"on_each_member's_sign": {"agree": 2, "disagree": 0}, "on_each_pair's_order": {"agree": 1, "disagree": 0}, "mean_difference": -0.02, "mean_absolute_difference_as_percent_of_the_mean_size": 0.0, "mean_absolute_difference_in_changes_between_members_as_percent_of_their_mean_size": 0.0}, "PBEsol against r²SCAN": {"on_each_member's_sign": {"agree": 2, "disagree": 0}, "on_each_pair's_order": {"agree": 1, "disagree": 0}, "mean_difference": 0.01, "mean_absolute_difference_as_percent_of_the_mean_size": 0.0, "mean_absolute_difference_in_changes_between_members_as_percent_of_their_mean_size": 0.0}}}, {"quantity": "O 1s binding energy from the Fermi level, in eV", "methods_and_checks": ["Plane-wave PAW DFT in VASP 6.6.1, as the difference of total energies with and without a core hole, corrected on a surface for the hole's periodic images. Each functional takes the same structure, which r²SCAN+rVV10 in our DFT code relaxed, mostly from a learned potential's proposal. Each element's binding energies are tied to one measured line, so the functionals' agreement on their size shows little, and it's their changes between members that test them. The runs have a frozen core, and on our test molecules r²SCAN's 2p shifts of Al, Si, P and S were on average 6 to 7% larger than all-electron PySCF's, by up to 0.6 eV, and some metals' were off by as large a share or more. A small shift whose initial- and final-state parts nearly cancel can be off by a larger one. A member with unlike atoms of an element gives the sort that its note names. Unless the quantity names an element, that atom can be of another element from one member to the next, as the one that binds comes first. Outside metals each face has its own zero, its vacuum level, so a change of binding energy between faces includes that of their potentials, and spectra wouldn't show it as it stands. Members can differ in their site and coverage, and their own records have the known errors."], "members": [{"member": "Hf(OMe)4", "note": "1s of O in Hf(OMe)4, bonded to C and Hf, and to Mo of the surface; its sort is unchecked against measurements", "r²SCAN": 531.57, "RPBE": 531.56, "PBEsol": 531.69}, {"member": "Hf(OEt)4", "note": "1s of O in Hf(OEt)4, bonded to C and Hf, and to Mo of the surface; its sort is unchecked against measurements", "r²SCAN": 531.44, "RPBE": 531.44, "PBEsol": 531.59}, {"member": "Hf(MeCp)2Me(OMe)", "note": "1s of O in Hf(MeCp)2Me(OMe), bonded to C and Hf, and to Mo of the surface; its own record has a doubt; its sort is unchecked against measurements", "r²SCAN": 532.14, "RPBE": 532.09, "PBEsol": 532.25}, {"member": "Hf(OiPr)4", "note": "1s of O in Hf(OiPr)4, bonded to C and Hf, and to Mo of the surface; its sort is unchecked against measurements", "r²SCAN": 531.36, "RPBE": 531.33, "PBEsol": 531.49}, {"member": "Hf(OtBu)4", "note": "1s of O in Hf(OtBu)4, bonded to C and Hf, and to Mo of the surface; its sort is unchecked against measurements", "r²SCAN": 531.28, "RPBE": 531.25, "PBEsol": 531.41}], "agreement": {"margin": 0.1, "all methods": {"on_each_member's_sign": {"agree": 5, "disagree": 0}, "on_each_pair's_order": {"agree": 7, "disagree": 0, "too_close_to_tell": 3}}, "RPBE against r²SCAN": {"on_each_member's_sign": {"agree": 5, "disagree": 0}, "on_each_pair's_order": {"agree": 8, "disagree": 0, "too_close_to_tell": 2}, "mean_difference": -0.024, "mean_absolute_difference_as_percent_of_the_mean_size": 0.0, "mean_absolute_difference_in_changes_between_members_as_percent_of_their_mean_size": 6.2}, "PBEsol against r²SCAN": {"on_each_member's_sign": {"agree": 5, "disagree": 0}, "on_each_pair's_order": {"agree": 7, "disagree": 0, "too_close_to_tell": 3}, "mean_difference": 0.128, "mean_absolute_difference_as_percent_of_the_mean_size": 0.0, "mean_absolute_difference_in_changes_between_members_as_percent_of_their_mean_size": 4.7}}}, {"quantity": "C 1s binding energy from the Fermi level, in eV", "methods_and_checks": ["Plane-wave PAW DFT in VASP 6.6.1, as the difference of total energies with and without a core hole, corrected on a surface for the hole's periodic images. Each functional takes the same structure, which r²SCAN+rVV10 in our DFT code relaxed, mostly from a learned potential's proposal. Each element's binding energies are tied to one measured line, so the functionals' agreement on their size shows little, and it's their changes between members that test them. The runs have a frozen core, and on our test molecules r²SCAN's 2p shifts of Al, Si, P and S were on average 6 to 7% larger than all-electron PySCF's, by up to 0.6 eV, and some metals' were off by as large a share or more. A small shift whose initial- and final-state parts nearly cancel can be off by a larger one. A member with unlike atoms of an element gives the sort that its note names. Unless the quantity names an element, that atom can be of another element from one member to the next, as the one that binds comes first. Outside metals each face has its own zero, its vacuum level, so a change of binding energy between faces includes that of their potentials, and spectra wouldn't show it as it stands. Members can differ in their site and coverage, and their own records have the known errors."], "members": [{"member": "Hf(OMe)4", "note": "1s of C in Hf(OMe)4, bonded to 3 H and O; its sort is unchecked against measurements", "r²SCAN": 286.11, "RPBE": 286.05, "PBEsol": 285.97}, {"member": "HfCp2Cl2", "note": "1s of C in HfCp2Cl2, bonded to H, 2 C and Hf; its own record has a doubt; its sort is unchecked against measurements", "r²SCAN": 285.16, "RPBE": 285.09, "PBEsol": 285.15}, {"member": "HfCp2Me2", "note": "1s of C in HfCp2Me2, bonded to 3 H and Hf, and to 3 Mo of the surface; its own record has a doubt; its sort is unchecked against measurements", "r²SCAN": 284.93, "RPBE": 284.93, "PBEsol": 285.0}, {"member": "Hf(OEt)4", "note": "1s of C in Hf(OEt)4, bonded to 2 H, O and C; its sort is unchecked against measurements", "r²SCAN": 286.13, "RPBE": 286.09, "PBEsol": 286.05}, {"member": "Hf(MeCp)2Me(OMe)", "note": "1s of C in Hf(MeCp)2Me(OMe), bonded to 3 H and Hf, and to 3 Mo of the surface; its own record has a doubt; its sort is unchecked against measurements", "r²SCAN": 284.91, "RPBE": 284.95, "PBEsol": 285.03}, {"member": "Hf(NMe2)4", "note": "1s of C in Hf(NMe2)4, bonded to 3 H and N; its own record has a doubt; its sort is unchecked against measurements. With a hole in every cell the work function is under 2 eV, so the species probably draws too many electrons.", "r²SCAN": 286.59, "RPBE": 286.46, "PBEsol": 286.43}, {"member": "HfCp(NMe2)3", "note": "1s of C in HfCp(NMe2)3, bonded to H and 2 C, and to 2 Mo of the surface; its own record has a doubt; its sort is unchecked against measurements", "r²SCAN": 284.11, "RPBE": 284.16, "PBEsol": 284.28}, {"member": "Hf(OiPr)4", "note": "1s of C in Hf(OiPr)4, bonded to H, O and 2 C; its sort is unchecked against measurements", "r²SCAN": 286.39, "RPBE": 286.34, "PBEsol": 286.34}, {"member": "Hf(NEtMe)4", "note": "1s of C in Hf(NEtMe)4, bonded to 2 H, N and C; its sort is unchecked against measurements", "r²SCAN": 285.62, "RPBE": 285.57, "PBEsol": 285.56}, {"member": "Hf(OtBu)4", "note": "1s of C in Hf(OtBu)4, bonded to O and 3 C; the mean of 1 at 286.92 and 3 at 286.85 in r²SCAN; its own record has a doubt; its sort is unchecked against measurements. With a hole in every cell the work function is under 2 eV, so the species probably draws too many electrons.", "r²SCAN": 286.87, "RPBE": 286.8, "PBEsol": 286.85}, {"member": "Hf(NEt2)4", "note": "1s of C in Hf(NEt2)4, bonded to 2 H, N and C, and to Mo of the surface; its sort is unchecked against measurements", "r²SCAN": 285.53, "RPBE": 285.5, "PBEsol": 285.52}], "agreement": {"margin": 0.1, "all methods": {"on_each_member's_sign": {"agree": 11, "disagree": 0}, "on_each_pair's_order": {"agree": 51, "disagree": 0, "too_close_to_tell": 4}}, "RPBE against r²SCAN": {"on_each_member's_sign": {"agree": 11, "disagree": 0}, "on_each_pair's_order": {"agree": 52, "disagree": 0, "too_close_to_tell": 3}, "mean_difference": -0.0373, "mean_absolute_difference_as_percent_of_the_mean_size": 0.0, "mean_absolute_difference_in_changes_between_members_as_percent_of_their_mean_size": 5.9}, "PBEsol against r²SCAN": {"on_each_member's_sign": {"agree": 11, "disagree": 0}, "on_each_pair's_order": {"agree": 51, "disagree": 0, "too_close_to_tell": 4}, "mean_difference": -0.0155, "mean_absolute_difference_as_percent_of_the_mean_size": 0.0, "mean_absolute_difference_in_changes_between_members_as_percent_of_their_mean_size": 12.0}}}, {"quantity": "N 1s binding energy from the Fermi level, in eV", "methods_and_checks": ["Plane-wave PAW DFT in VASP 6.6.1, as the difference of total energies with and without a core hole, corrected on a surface for the hole's periodic images. Each functional takes the same structure, which r²SCAN+rVV10 in our DFT code relaxed, mostly from a learned potential's proposal. Each element's binding energies are tied to one measured line, so the functionals' agreement on their size shows little, and it's their changes between members that test them. The runs have a frozen core, and on our test molecules r²SCAN's 2p shifts of Al, Si, P and S were on average 6 to 7% larger than all-electron PySCF's, by up to 0.6 eV, and some metals' were off by as large a share or more. A small shift whose initial- and final-state parts nearly cancel can be off by a larger one. A member with unlike atoms of an element gives the sort that its note names. Unless the quantity names an element, that atom can be of another element from one member to the next, as the one that binds comes first. Outside metals each face has its own zero, its vacuum level, so a change of binding energy between faces includes that of their potentials, and spectra wouldn't show it as it stands. Members can differ in their site and coverage, and their own records have the known errors."], "members": [{"member": "Hf(NMe2)4", "note": "1s of N in Hf(NMe2)4, bonded to 2 C and Hf, and to Mo of the surface; its sort is unchecked against measurements", "r²SCAN": 398.73, "RPBE": 398.73, "PBEsol": 398.86}, {"member": "HfCp(NMe2)3", "note": "1s of N in HfCp(NMe2)3, bonded to 2 C and Hf, and to Mo of the surface; its own record has a doubt; its sort is unchecked against measurements", "r²SCAN": 398.49, "RPBE": 398.51, "PBEsol": 398.65}, {"member": "Hf(NEtMe)4", "note": "1s of N in Hf(NEtMe)4, bonded to 2 C and Hf, and to Mo of the surface; its sort is unchecked against measurements", "r²SCAN": 398.65, "RPBE": 398.67, "PBEsol": 398.81}, {"member": "Hf(NEt2)4", "note": "1s of N in Hf(NEt2)4, bonded to 2 C and Hf, and to Mo of the surface; its sort is unchecked against measurements", "r²SCAN": 398.64, "RPBE": 398.64, "PBEsol": 398.79}], "agreement": {"margin": 0.1, "all methods": {"on_each_member's_sign": {"agree": 4, "disagree": 0}, "on_each_pair's_order": {"agree": 3, "disagree": 0, "too_close_to_tell": 3}}, "RPBE against r²SCAN": {"on_each_member's_sign": {"agree": 4, "disagree": 0}, "on_each_pair's_order": {"agree": 3, "disagree": 0, "too_close_to_tell": 3}, "mean_difference": 0.01, "mean_absolute_difference_as_percent_of_the_mean_size": 0.0, "mean_absolute_difference_in_changes_between_members_as_percent_of_their_mean_size": 11.0}, "PBEsol against r²SCAN": {"on_each_member's_sign": {"agree": 4, "disagree": 0}, "on_each_pair's_order": {"agree": 3, "disagree": 0, "too_close_to_tell": 3}, "mean_difference": 0.15, "mean_absolute_difference_as_percent_of_the_mean_size": 0.0, "mean_absolute_difference_in_changes_between_members_as_percent_of_their_mean_size": 13.7}}}]}